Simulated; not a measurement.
{"material": "amorphous Hf₇₀Cu₃₀", "nominal_atomic_percent": {"Cu": 30.0, "Hf": 70.0}, "how_its_cells_were_made": "The learned potential PET-MAD-S 1.6 cooled 6 melts of about 100 atoms (starting temperature 2300 to 2700 K) at 18 to 21 K/ps, with its pressure corrected to DFT's, to 45% of their starting temperature, and then to 300 K in a few ps. VASP, in r²SCAN at one k-point, without spin, then relaxed each glass's atoms and volume at 0 K. So fast a quench leaves more disorder than a real glass has, and the composition may really crystallise or unmix.", "cell": "Number 5 of 6. One cell's values scatter about the glass's.", "atoms_in_the_cell": {"Cu": 30, "Hf": 70}, "structure": {"method": "A learned potential's quench, relaxed in r²SCAN by VASP.", "cubic_cell_side_angstrom": 12.392, "positions_angstrom": {"Cu": [[4.31, 8.66, 9.98], [5.78, 1.4, 0.85], [5.95, 0.72, 3.38], [5.49, 6.75, 5.85], [5.62, 3.31, 9.96], [2.16, 3.27, 7.32], [8.02, 12.21, 6.41], [10.59, 8.33, 6.87], [7.96, 9.23, 0.55], [4.59, 10.98, 3.91], [6.21, 7.88, 11.44], [0.14, 4.22, 11.58], [8.58, 0.25, 3.89], [6.49, 7.07, 3.64], [7.08, 3.64, 0.58], [0.37, 4.65, 6.16], [2.58, 7.7, 4.85], [12.05, 2.07, 10.36], [0.7, 8.88, 11.43], [6.7, 9.62, 9.44], [8.57, 6.69, 0.52], [2.9, 5.39, 5.69], [8.05, 2.07, 2.25], [2.65, 3.77, 3.26], [4.87, 8.71, 4.62], [1.15, 0.85, 2.24], [2.38, 5.5, 8.17], [4.79, 3.51, 12.13], [3.1, 2.22, 1.14], [5.63, 4.8, 4.55]], "Hf": [[7.95, 5.06, 2.86], [10.54, 0.64, 5.84], [4.05, 11.79, 1.41], [9.83, 0.65, 9.06], [3.51, 7.99, 0.16], [3.8, 7.58, 7.51], [2.32, 3.44, 10.17], [0.58, 2.37, 4.73], [2.81, 5.03, 0.53], [4.96, 4.72, 7.59], [5.29, 0.17, 6.07], [1.84, 9.38, 8.86], [7.81, 5.12, 6.01], [2.56, 10.76, 11.45], [5.93, 9.81, 6.91], [9.92, 3.5, 9.85], [4.02, 2.93, 5.44], [12.11, 8.61, 3.64], [5.69, 9.05, 1.95], [4.21, 0.97, 11.13], [12.38, 1.93, 7.8], [3.88, 6.39, 3.04], [10.02, 10.14, 5.16], [3.15, 0.86, 3.7], [5.24, 3.3, 2.5], [11.89, 11.16, 10.5], [5.8, 6.06, 0.83], [7.44, 2.42, 4.94], [10.67, 8.81, 0.11], [7.66, 1.65, 11.18], [10.83, 5.97, 1.93], [10.23, 3.53, 6.67], [2.84, 10.12, 5.98], [9.73, 3.49, 0.61], [0.88, 7.38, 1.19], [10.05, 10.73, 2.25], [7.14, 10.54, 4.3], [2.63, 9.37, 2.82], [9.43, 6.11, 8.24], [6.51, 7.07, 8.58], [6.84, 12.32, 8.84], [0.43, 10.74, 1.27], [4.45, 5.75, 10.41], [8.84, 8.15, 2.99], [12.19, 5.1, 8.64], [0.33, 3.43, 1.72], [2.22, 0.52, 6.44], [0.81, 5.73, 3.79], [7.52, 2.91, 8.12], [4.41, 1.86, 8.32], [5.69, 10.63, 11.57], [1.89, 0.41, 9.37], [12.21, 10.82, 7.26], [10.8, 6.09, 11.2], [10.95, 1.02, 2.78], [10.39, 0.56, 12.36], [8.64, 8.03, 10.47], [11.43, 8.34, 9.31], [1.53, 6.54, 10.52], [0.46, 11.54, 4.34], [0.73, 7.62, 6.63], [10.54, 6.35, 5.18], [4.17, 11.17, 8.73], [7.88, 7.97, 5.9], [10.42, 3.69, 3.64], [7.67, 5.04, 10.75], [8.83, 11.03, 10.97], [1.16, 1.05, 12.1], [7.44, 11.86, 1.35], [9.0, 10.18, 8.02]]}}, "density": {"method": "The volume that VASP's r²SCAN gave after the learned potential's quench.", "known_error": "Against 31 measured amorphous metals it was 3% high on average, and its root-mean-square error in a change was 9%.", "g_per_cm3": 12.6}, "resistivity": {"method": "Calculated by the Kubo–Greenwood formula, in r²SCAN without spin, by our plane-wave PAW DFT code, at 500 eV on a shifted 3×3×3 mesh. The formula's delta function is broadened to a half-width of 0.1 eV at 1/e of its height. The conductivity is averaged over the axes. The structure is VASP's relaxed one, with no thermal motion, so the temperature enters only by the Fermi function. Spin–orbit coupling, localisation beyond the cell, and a real sample's impurities, voids and surfaces are left out.", "known_error": "It narrowly missed our bar on 93 measured amorphous metals with under 40% of Mn, Fe and Co. It was about 10% low on average, and the root-mean-square error of the logarithm was 26% (32% among films), against 53% for one constant. By a split made afterwards, the 71 that are based on transition metals give 21% against 28%, with 83% of clearly different pairs in the right order, where our bar is 85%. All ten that measure over 300 µΩ cm came out at 0.4 to 0.7 of that. Only one of the 93 held nitrogen, and none was a boride or phosphide of an early transition metal.", "cautions": ["Some of these results are doubtful; see the notes after them."], "at_300_k_microohm_cm": 187.0, "at_other_broadenings_microohm_cm": {"0.05 eV": 196.0, "0.2 eV": 180.0, "0.4 eV": 171.0}, "notes_on_the_results": {"cautions": ["In this cell, the program found no broadening at which the conductivity is level at 300 K.", "Among the checked alloys that were calculated at 100 to 200 µΩ cm, one constant did as well as this method (22%), so a small difference from another such alloy may not be real."]}}, "density_of_states": {"method": "Our sums over the same levels, in r²SCAN without spin, by our plane-wave PAW DFT code, each broadened by exp(−x²/s²) with s = 0.15 eV, and counting both spins.", "known_error": "It wasn't checked against measurements. A measured Sommerfeld coefficient is larger than the bare one, by the electrons' coupling to vibrations and spins.", "at_the_fermi_level_per_ev_and_atom": 0.87}, "run_times": ["r²SCAN ground state and Kubo–Greenwood sums in our DFT code (100 atoms): 718 s on 16 vCPUs (AMD EPYC)."]}